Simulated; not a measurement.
{"formula": "Rb3In3SnO8", "space_group": "R-3m", "property": "relaxed structure and formation energy", "method": {"name": "r²SCAN", "program": "dft", "known_error": "On oxides and halides in our tests, it missed measured formation enthalpies by 0.07 eV per atom and volumes by 1% on average. Its competing phases and elements may have used any of our builds. Put on one zero, their energies agreed within 0.13 meV per atom in nine of ten, but about one magnetic run in fifty ended in another state."}, "notes": ["A learned potential took the relaxation's first steps, and DFT finished it. No distortion of lower symmetry was looked for, except any that an order of spins or orbitals brings, so the crystal may be unstable against one.", "The values with spin–orbit coupling rest on a further run, with no atom moved. All the others leave it out.", "The hull is built from a list of measured and predicted phases of these elements, in the same method. Most of those were relaxed by a learned potential and then loosely by DFT, which in a few left the potential's cell as it was.", "A label such as O1 counts that element's sites, in the structure's order.", "Our list of phases has no other structure of this formula, so none was compared.", "The gap in r²SCAN is typically 20 to 30% too narrow, by our tests."], "values": {"formation_energy_eV_per_atom": -1.801, "energy_above_hull_meV_per_atom": 1, "cohesive_energy_eV_per_atom": 4.16, "band_gap_eV": 2.8, "gap_is_direct": false, "least_direct_gap_eV": 2.91, "density_g_per_cm3": 5.77, "volume_Å3_per_atom": 16.26, "magnetic_order": "none", "formation_energy_with_spin_orbit_eV_per_atom": -1.798, "band_gap_with_spin_orbit_eV": 2.8, "least_direct_gap_with_spin_orbit_eV": 2.91, "dimensions_of_bonding": 3, "is_polar": false, "nearest_neighbours_Å": {"Sn–O": 2.11, "In–O": 2.19, "Rb–O": 2.86}, "neighbours": {"Rb": "6 O (4 at 2.86 and 2 at 2.88 Å)", "In": "6 O (2 at 2.19 and 4 at 2.23 Å) [InO₆ octahedron, angles 79 to 101°]", "Sn": "6 O at 2.11 Å [SnO₆ octahedron, angles 84 to 96°]", "O1": "3 In at 2.19 Å and 3 Rb at 2.88 Å", "O2": "1 Sn at 2.11 Å, 2 In at 2.23 Å and 2 Rb at 2.86 Å"}, "shortest_distances_of_other_pairs_Å": {"Rb–Rb": 3.28, "In–In": 3.28, "In–Sn": 3.28, "Rb–In": 3.78, "Rb–Sn": 3.78}, "lowest_mixture_of_other_formulas": [{"formula": "Rb2In2SnO6", "space_group": "C2/m", "share_of_atoms": 0.733, "formation_energy_eV_per_atom": -1.825, "structure_is_by_analogy": true}, {"formula": "RbInO2", "space_group": "R-3m", "share_of_atoms": 0.267, "formation_energy_eV_per_atom": -1.737, "structure_is_by_analogy": true}], "energy_above_that_mixture_meV_per_atom": 1}, "structure": {"cell": {"a": 6.56, "c": 19.626}, "sites": [["Rb", "9d", 0.5, 0, 0.5], ["In", "9e", 0.5, 0, 0], ["Sn", "3a", 0, 0, 0], ["O", "6c", 0, 0, 0.2773], ["O", "18h", 0.1585, 0.8415, 0.0557]], "relaxed_in": "r²SCAN", "before_relaxation": {"source": "a guess, made by putting other elements into another crystal's structure, and relaxing or resizing it with learned potentials", "space_group": "R-3m", "cell": {"a": 6.554, "c": 19.67}, "sites": [["Rb", "9d", 0.5, 0, 0.5], ["In", "9e", 0.5, 0, 0], ["Sn", "3a", 0, 0, 0], ["O", "6c", 0, 0, 0.2774], ["O", "18h", 0.1583, 0.8417, 0.0559]]}}, "notes_on_the_results": {"notes": ["Through its 6 O, In shares edges with 4 In and 2 Sn. Through its 6 O, Sn shares edges with 6 In. That count leaves out Rb.", "The formation energy is relative to bcc Rb, tetragonal In, grey Sn and O₂ molecules.", "The relaxed crystal is itself among the listed phases, one built by analogy with a form of K₃In₃SnO₈.", "No moments survive from a start with parallel spins.", "The band gap is indirect, from the zone-boundary point k = (0, 0, 1.5) to Γ. The least direct gap lies at Γ. Here k is in the reciprocal axes of the conventional cell."]}, "run_times": {"relaxation_and_ground_state": ["The learned potential PET-MAD, first guess at the structure, which DFT may not use (15 atoms): 13 s on 4 vCPUs (Intel Xeon).", "r²SCAN single point, 3 runs (15 atoms): from 6 s (25 k-points) to 15 s (196 k-points) on 4 vCPUs (Intel Xeon), summing to 35 s.", "r²SCAN relaxation (15 atoms, 50 k-points, 4 steps): 12 s on 4 vCPUs (AMD EPYC).", "r²SCAN single point with band energies, 2 runs (15 atoms, 50 k-points): 13 s (bands at 24 k-points) and 24 s (bands at 48 k-points) on 4 vCPUs (Intel Xeon).", "r²SCAN+SOC single point with band energies (15 atoms, 25 k-points, bands at 10 k-points): 12 s on 16 vCPUs (Intel Xeon).", "Together these used 9.7 vCPU-minutes."]}}